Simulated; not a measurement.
{"formula": "Pb2AsAt", "space_group": "R-3m", "property": "electric field gradients and quadrupole couplings", "method": {"name": "r²SCAN+rVV10", "program": "dft", "known_error": "In our tests on 74 crystals, 83 quadrupole couplings of various elements lay typically 10% from the measured ones, and within 25% four times in five, though small ones can be far off."}, "notes": ["The gradients are for atoms at rest. Vzz is the tensor's principal value of largest size. A coupling is the size of eQVzz/h, for the isotope's tabulated quadrupole moment Q (Stone, IAEA, INDC(NDS)-0833, 2021).", "Spin–orbit coupling is left out, which can move the gradients at and beside Pb and At. In our tests it moved some heavy elements' by next to nothing, and Bi's in Bi₂Se₃ by over half.", "We haven't compared a gradient at Pb and At with measurement, so the known error doesn't cover it.", "The remaining notes are on the crystal's structure and ground state.", "Nearly all the compounds of At from which the hull is built are copies of like elements' compounds, so a missing competing phase is likelier than usual.", "Spin–orbit coupling, left out unless a result names it, is strong in At. In our r²SCAN tests it raised four astatides' formation energies by 0.2 eV per At atom, lowered KAtF₄'s by as much, and narrowed the astatides' gaps by up to 0.9 eV."], "caution": "Some of these results are doubtful; see the notes after them.", "values": {"sites": {"Pb": {"Vzz_1e21_V_per_m2": 6.58, "asymmetry": 0.0}, "As": {"Vzz_1e21_V_per_m2": -4.7, "asymmetry": 0.0, "Vzz_axis": "along c", "isotope": "75As", "quadrupole_coupling_size_MHz": 35.3, "highest_NQR_line_MHz": 17.7}, "At": {"Vzz_1e21_V_per_m2": 39.1, "asymmetry": 0.0}}}, "structure": {"cell": {"a": 4.42, "c": 23.668}, "sites": [["Pb", "6c", 0, 0, 0.2686], ["As", "3a", 0, 0, 0], ["At", "3b", 0, 0, 0.5]], "relaxed_in": "r²SCAN+rVV10", "starting_structure": "a guess, made by putting other elements into another crystal's structure, with its cell estimated from like compounds, by learned potentials and a fit to DFT's volumes"}, "ground_state": {"method": "r²SCAN+rVV10", "program": "dft", "energy_above_hull_meV_per_atom": 0, "magnetic_order": "none"}, "notes_on_the_results": {"notes": ["By Löwdin's projections, As's p orbital along the axis of Vzz holds 1.31 electrons, and the two across it 1.23 each on average. These counts move charge from anions to cations, so they compare only between sites with like neighbours, and to about 0.03 electron. In our tests an imbalance of under 0.2 electron followed the gradient poorly.", "At Pb and At, a coarser mesh of k-points may change the gradient by up to a quarter, or by 0.04 × 10²¹ V/m² where it is small.", "The remaining notes are on the crystal's structure and ground state.", "Spin–orbit coupling takes the ground state's density of states at the Fermi level from 0.05 to 0.07 per eV per atom."]}, "run_times": {"this_property": ["r²SCAN+rVV10 single point with electric field gradients, 2 runs (4 atoms): 13 s (3,200 k-points) and 36 s (8,788 k-points) on 16 vCPUs (Intel Xeon).", "r²SCAN+rVV10 single point (4 atoms, 1,728 k-points): 51 s on 4 vCPUs (Intel Xeon).", "Together these used 16 vCPU-minutes."]}}